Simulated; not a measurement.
{"formula": "SrCa7Mn5Ti3O24", "space_group": "Cm", "property": "electric field gradients and quadrupole couplings", "method": {"name": "r²SCAN+U (U = 1.7 eV on Mn and 1.4 eV on Ti)", "program": "dft", "known_error": "In our tests on 74 crystals, none a known magnet or with a U, 83 quadrupole couplings lay typically 10% from the measured ones, but small ones can be far off, and in four salts with nearly degenerate d orbitals Fe's Mössbauer splittings were mostly 1.6 to 3 times too large."}, "notes": ["The gradients are for atoms at rest. Vzz is the tensor's principal value of largest size. A coupling is the size of eQVzz/h, for the isotope's tabulated quadrupole moment Q (Stone, IAEA, INDC(NDS)-0833, 2021). A site's number counts its element's sites in the structure's order.", "The gradients are those of the magnetic state, whose order, uneven filling of the orbitals or slight distortion can give a site a gradient or an asymmetry that the structure's symmetry forbids. Where it makes a site's atoms differ, the largest is given. An NQR line leaves out the hyperfine field of that order, which would split it.", "The remaining notes are on the crystal's structure and ground state.", "In our tests on oxides, the gap in r²SCAN with a U missed measured ones by 0.5 eV on average, and was about as often too wide as too narrow.", "r²SCAN+U can choose the wrong magnetic order, or give one to a crystal that really has none."], "caution": "Some of these results are doubtful; see the notes after them.", "structure": {"cell": {"a": 10.748, "b": 10.671, "c": 7.506, "beta": 90.06}, "sites": [["Sr", "2a", -0.0007, 0, 0.0008], ["Ca", "2a", 0.0064, 0, 0.4929], ["Ca", "2a", 0.4984, 0, 1.0002], ["Ca", "2a", 0.5082, 0, 0.4922], ["Ca", "4b", 0.2495, 0.2543, 0.4922], ["Ca", "4b", 0.2564, 0.2515, 1.0002], ["Mn", "2a", 0.2543, 0, 0.2476], ["Mn", "2a", 0.7512, 0, 0.2473], ["Mn", "2a", 0.7515, 0, 0.7448], ["Mn", "4b", 0.0024, 0.2513, 0.2475], ["Ti", "2a", 0.254, 0, 0.7453], ["Ti", "4b", 0.0025, 0.2512, 0.745], ["O", "2a", 0.2225, 0, 0.0025], ["O", "2a", 0.2923, 0, 0.4914], ["O", "2a", 0.7149, 0, 0.9978], ["O", "2a", 0.7902, 0, 0.4952], ["O", "4b", 0.0389, 0.249, 0.0021], ["O", "4b", 0.1263, 0.376, 0.2881], ["O", "4b", 0.1275, 0.1252, 0.2913], ["O", "4b", 0.1271, 0.1251, 0.7065], ["O", "4b", 0.1285, 0.3777, 0.7073], ["O", "4b", 0.3728, 0.3717, 0.213], ["O", "4b", 0.3718, 0.3741, 0.7781], ["O", "4b", 0.3784, 0.1248, 0.2019], ["O", "4b", 0.3781, 0.1251, 0.7874], ["O", "4b", 0.4663, 0.2456, 0.4912]], "relaxed_in": "r²SCAN+U (U = 1.7 eV on Mn and 1.4 eV on Ti)", "starting_structure": "a calculated one from the Alexandria database"}, "values": {"sites": {"Sr": {"Vzz_1e21_V_per_m2": -4.21, "asymmetry": 0.91, "isotope": "87Sr", "quadrupole_coupling_size_MHz": 31.0, "highest_NQR_line_MHz": 4.8}, "Ca1": {"Vzz_1e21_V_per_m2": -2.41, "asymmetry": 0.27, "isotope": "43Ca", "quadrupole_coupling_size_MHz": 2.38, "highest_NQR_line_MHz": 0.505}, "Ca2": {"Vzz_1e21_V_per_m2": -2.29, "asymmetry": 0.4, "isotope": "43Ca", "quadrupole_coupling_size_MHz": 2.26, "highest_NQR_line_MHz": 0.477}, "Ca3": {"Vzz_1e21_V_per_m2": -1.94, "asymmetry": 0.59, "isotope": "43Ca", "quadrupole_coupling_size_MHz": 1.91, "highest_NQR_line_MHz": 0.394}, "Ca4": {"Vzz_1e21_V_per_m2": -1.99, "asymmetry": 0.43, "isotope": "43Ca", "quadrupole_coupling_size_MHz": 1.97, "highest_NQR_line_MHz": 0.414}, "Ca5": {"Vzz_1e21_V_per_m2": -1.81, "asymmetry": 0.45, "isotope": "43Ca", "quadrupole_coupling_size_MHz": 1.79, "highest_NQR_line_MHz": 0.375}, "Mn1": {"Vzz_1e21_V_per_m2": -4.37, "asymmetry": 0.1, "Vzz_axis": "towards a neighbouring O", "isotope": "55Mn", "quadrupole_coupling_size_MHz": 34.9, "highest_NQR_line_MHz": 10.4}, "Mn2": {"Vzz_1e21_V_per_m2": -0.95, "asymmetry": 0.48, "Vzz_axis": "towards a neighbouring O", "isotope": "55Mn", "quadrupole_coupling_size_MHz": 7.58, "highest_NQR_line_MHz": 2.18}, "Mn3": {"Vzz_1e21_V_per_m2": 3.39, "asymmetry": 0.08, "Vzz_axis": "towards a neighbouring O", "isotope": "55Mn", "quadrupole_coupling_size_MHz": 27.1, "highest_NQR_line_MHz": 8.11}, "Mn4": {"Vzz_1e21_V_per_m2": -3.83, "asymmetry": 0.24, "Vzz_axis": "towards a neighbouring O", "isotope": "55Mn", "quadrupole_coupling_size_MHz": 30.5, "highest_NQR_line_MHz": 9.05}, "Ti1": {"Vzz_1e21_V_per_m2": 2.99, "asymmetry": 0.49, "isotope": "49Ti", "quadrupole_coupling_size_MHz": 17.9, "highest_NQR_line_MHz": 3.73}, "Ti2": {"Vzz_1e21_V_per_m2": -3.42, "asymmetry": 0.15, "isotope": "49Ti", "quadrupole_coupling_size_MHz": 20.4, "highest_NQR_line_MHz": 4.37}, "O1": {"Vzz_1e21_V_per_m2": 7.28, "asymmetry": 0.33, "isotope": "17O", "quadrupole_coupling_size_MHz": 4.5, "highest_NQR_line_MHz": 1.32}, "O2": {"Vzz_1e21_V_per_m2": 6.8, "asymmetry": 0.2, "isotope": "17O", "quadrupole_coupling_size_MHz": 4.21, "highest_NQR_line_MHz": 1.25}, "O3": {"Vzz_1e21_V_per_m2": 10.9, "asymmetry": 0.11, "isotope": "17O", "quadrupole_coupling_size_MHz": 6.76, "highest_NQR_line_MHz": 2.02}, "O4": {"Vzz_1e21_V_per_m2": 11.0, "asymmetry": 0.17, "isotope": "17O", "quadrupole_coupling_size_MHz": 6.8, "highest_NQR_line_MHz": 2.03}, "O5": {"Vzz_1e21_V_per_m2": 7.02, "asymmetry": 0.14, "isotope": "17O", "quadrupole_coupling_size_MHz": 4.35, "highest_NQR_line_MHz": 1.3}, "O6": {"Vzz_1e21_V_per_m2": 11.4, "asymmetry": 0.1, "isotope": "17O", "quadrupole_coupling_size_MHz": 7.05, "highest_NQR_line_MHz": 2.11}, "O7": {"Vzz_1e21_V_per_m2": 11.3, "asymmetry": 0.04, "isotope": "17O", "quadrupole_coupling_size_MHz": 6.97, "highest_NQR_line_MHz": 2.09}, "O8": {"Vzz_1e21_V_per_m2": 1.16, "asymmetry": 0.3, "isotope": "17O", "quadrupole_coupling_size_MHz": 0.72, "highest_NQR_line_MHz": 0.212}, "O9": {"Vzz_1e21_V_per_m2": 6.67, "asymmetry": 0.12, "isotope": "17O", "quadrupole_coupling_size_MHz": 4.13, "highest_NQR_line_MHz": 1.23}, "O10": {"Vzz_1e21_V_per_m2": 11.6, "asymmetry": 0.1, "isotope": "17O", "quadrupole_coupling_size_MHz": 7.17, "highest_NQR_line_MHz": 2.15}, "O11": {"Vzz_1e21_V_per_m2": 6.88, "asymmetry": 0.13, "isotope": "17O", "quadrupole_coupling_size_MHz": 4.26, "highest_NQR_line_MHz": 1.27}, "O12": {"Vzz_1e21_V_per_m2": 11.4, "asymmetry": 0.06, "isotope": "17O", "quadrupole_coupling_size_MHz": 7.08, "highest_NQR_line_MHz": 2.12}, "O13": {"Vzz_1e21_V_per_m2": 1.26, "asymmetry": 0.16, "isotope": "17O", "quadrupole_coupling_size_MHz": 0.783, "highest_NQR_line_MHz": 0.234}, "O14": {"Vzz_1e21_V_per_m2": 6.91, "asymmetry": 0.18, "isotope": "17O", "quadrupole_coupling_size_MHz": 4.28, "highest_NQR_line_MHz": 1.28}}}, "ground_state": {"method": "r²SCAN+U", "program": "dft", "energy_above_hull_meV_per_atom": 22, "magnetic_order": "ferrimagnetic", "kind_of_order_is_decided_in_this_method": false}, "notes_on_the_results": {"notes": ["By Löwdin's projections, Mn1's d orbitals hold 4.97 electrons, and dxy + dx²−y² − (dxz + dyz)/2 − dz² is −0.03, with z along the axis of Vzz; Mn3's d orbitals hold 4.97 electrons, and dxy + dx²−y² − (dxz + dyz)/2 − dz² is +0.01, with z along the axis of Vzz; Mn4's d orbitals hold 4.97 electrons, and dxy + dx²−y² − (dxz + dyz)/2 − dz² is −0.03, with z along the axis of Vzz. These counts move charge from anions to cations, so they compare only between sites with like neighbours, and to about 0.03 electron. A positive imbalance makes Vzz more positive, but uneven p orbitals, which aren't counted, often outweigh it.", "Where the asymmetry is near 1, Vzz's sign and axis say little.", "The remaining notes are on the crystal's structure and ground state.", "The magnetic order is undecided, since the lowest states are too close to rank with confidence.", "The gap depends on the order: in r²SCAN+U and on the same k-points, another state, with opposed spins and no net moment, has a gap that is 0.24 eV wider."]}, "run_times": {"this_property": ["r²SCAN+U single point with electric field gradients (40 atoms, 96 k-points, spin-polarised): 97 s on 16 vCPUs (AMD EPYC).", "r²SCAN+U single point (40 atoms, 96 k-points, spin-polarised): 2.4 min on 16 vCPUs (AMD EPYC).", "Together these used 64 vCPU-minutes."]}}